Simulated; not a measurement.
{"formula": "Ba2Pt6GaSn", "space_group": "C2/m", "property": "Mössbauer parameters", "of": {"nucleus": "119Sn"}, "method": {"name": "r²SCAN", "program": "dft", "known_error": "In our tests its isomer shifts missed 27 measured ones by 0.12 mm/s on average, and its splittings were typically a quarter off, and too large for tin(II)."}, "notes": ["The parameters are for atoms at rest. Velocities are for the γ ray of 23.87 keV. The splitting has the sign of eQVzz, for the excited level's tabulated quadrupole moment Q of −132 mb (Stone, IAEA, INDC(NDS)-0833, 2021).", "The isomer shift is against CaSnO₃ or SnO₂, from the density at the nucleus by a straight line that is fitted to the measured shifts of 27 sites. How well it ranks similar crystals hasn't been tested.", "Spin–orbit coupling is left out, which can move the gradients at and beside Pt and Sn. In our tests it moved some heavy elements' by next to nothing, and Bi's in Bi₂Se₃ by over half."], "structure": {"cell": {"a": 12.62, "b": 5.632, "c": 8.649, "beta": 131.55}, "sites": [["Ba", "4i", 0.2549, 0, 0.6989], ["Pt", "4i", 0.2468, 0, 0.1119], ["Pt", "8j", 0.0302, 0.2457, 0.7848], ["Ga", "2a", 0, 0, 0], ["Sn", "2d", 0, 0.5, 0.5]], "relaxed_in": "r²SCAN", "starting_structure": "a calculated one from the Alexandria database"}, "values": {"sites": {"Sn": {"isomer_shift_mm_per_s": 1.52, "quadrupole_splitting_mm_per_s": 1.36, "Vzz_1e21_V_per_m2": -16.4, "asymmetry": 0.04, "Vzz_axis": "at 36° to its shortest bond (to Pt)"}}}, "ground_state": {"method": "r²SCAN", "program": "dft", "energy_above_hull_meV_per_atom": 55, "magnetic_order": "none"}, "notes_on_the_results": {"notes": ["By Löwdin's projections, Sn's valence shell holds 1.34 s and 2.77 p electrons, of which the p orbital along the axis of Vzz holds 1.03 electrons, and the two across it 0.87 each on average. These counts move charge from anions to cations, so they compare only between sites with like neighbours, and to about 0.03 electron. In our tests an imbalance of under 0.2 electron followed the gradient poorly. In a few test crystals an s electron was worth about +3.6 mm/s of shift, and a p electron −0.4."]}, "run_times": {"this_property": ["r²SCAN single point with electric field gradients, 2 runs (10 atoms): 27 s (864 k-points) and 43 s (1,792 k-points) on 16 vCPUs (AMD EPYC).", "r²SCAN single point (10 atoms, 384 k-points): 21 s on 16 vCPUs (AMD EPYC).", "Together these used 24 vCPU-minutes."]}}